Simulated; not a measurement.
{"film": "amorphous In–Ga oxide (In:Ga = 2:1)", "atoms_in_a_cell": {"In": 48, "Ga": 24, "O": 108}, "method": "Plane-wave PAW calculations in our DFT code, on periodic amorphous cells of about 72 metal atoms, which a learned potential quenched and r²SCAN relaxed. The other methods are single points there, and the nuclei are at rest. DD-PBE0 has 1/ε∞ of exact exchange, and HISS is a double range-separated hybrid. DD-RSH-CAM has Thomas and Fermi's range here, counting the d shells, which isn't fitted to ε(q) as the published method's is. In the gaps that share is 0.259 and that range 1.28 Å⁻¹, while for ε∞ DD-PBE0's share is 1.11 over r²SCAN's ε∞ of the cell. The structures are from the one k-point (¼, ¼, ¼), and the levels and masses from a 2×2×2 mesh that includes Γ. Permittivities are by perturbation theory, with the field on a shifted 2×2×2 mesh. The middle of the smooth cutoff is at 540 eV, or 510 in the hybrids and 570 in TASK, and the ageing's trials were at 330.", "film's_making": "The film is modelled by 8 cubic, periodic and stoichiometric cells of 180 atoms, with no surface and no hydrogen of their own. A learned potential cooled each from a melt, at 10 K/ps from 1,900 to 700 K, at no pressure. r²SCAN relaxed the cells to zero pressure, though a cube keeps a shear stress of about 1 GPa, and aged them: it put a vacancy (neutral, and +2) or a proton at each O, or a hydride beside each metal atom, relaxed, undid that and relaxed again, and kept any form that was over 0.04 eV lower with no O–O or metal–metal bond. A wider search can still find lower ones. A sputtered or ALD film isn't made so, and its structure may differ.", "definitions": "The gap is from the highest filled level to the lowest empty one. The former is a localised tail state, so it isn't a Tauc gap. An edge's zero is the electrostatic potential within 0.5 Å of the O nuclei, less the free atom's, as a mean. It depends on the PAW datasets, so only changes between films in one method mean anything. Those aren't band offsets, since the zero moves with O's neighbours, as a core level does. The mass is the mean of three at the conduction band's minimum, with no carriers. The ions' part is harmonic and at fixed strain, and one soft mode can raise it greatly, so a film's is its cells' median. A metal atom is bonded to each O within 2.65 Å for In, 2.4 for Ga and 2.5 for Zn. The number of atoms that a state is spread over is the inverse of the sum of their shares' squares. Bragg strength is the mean of the three largest |⟨exp(ik·r)⟩|², and crystal-like atoms are counted by Steinhardt's q₆, each for the more ordered of the cations and the anions. A cell that passed 0.35 or 25% was dropped.", "known_errors": "In one cell of InGaZnO₄, Γ alone gave gaps within 0.05 eV (1.1%) of this mesh's in r²SCAN, TASK, HSE06, PBE0, DD-RSH-CAM and G₀W₀, and finer meshes raised r²SCAN's ε∞ by 0.4%. G₀W₀'s gap there, at Γ, was 21% wider from HSE06 than from r²SCAN. Before any ageing, eight cells of InGaZnO₄ that were three times as large had mean gaps at Γ 11 ± 4% narrower in r²SCAN and 7 ± 2% in HSE06 than eight of this size (with standard errors). So the gap isn't converged in size, probably since a larger cell holds a deeper tail state. In r²SCAN those cells were 1.3 ± 0.8% denser, and their mean bonds 0.1 to 0.2% longer. For ten cells drawn at random across the films, r²SCAN in VASP (at 600 eV, with its own PAW datasets) gave gaps at Γ 1.2 to 2.7% narrower than our DFT code's, and pressures of 0.8 to 1.1 GPa, which our DFT code's stiffnesses turn into 0.8 to 1.2% more volume. With harder datasets, at 750 eV and Γ alone, one of them had −0.6 GPa.", "lab_check": "Against measured films, r²SCAN's densities of InGaZnO₄, In₂O₃ and Ga₂O₃ were 2.3% off and the peaks of six bond lengths 0.9% (root mean squares), within our bars of 5 and 2%. Ten measured gaps, of eight compositions from In:Ga:Zn 1:0:1 to Ga₂O₃, were compared with the nearest of ours. On average HSE06's were 21% too narrow, which misses our bar of 15%, r²SCAN's 56%, TASK's 25% and those of G₀W₀ on r²SCAN 6%, while HISS's were 8% too wide, DD-PBE0's 9% and DD-RSH-CAM's 34%. A measured gap is an extrapolated onset, which leaves out the tail states that set these. HSE06's changes with composition were off by 18% of the measured changes (0.14 eV), within our bar of 50%. With no bar set, for InGaZnO₄ and Ga₂O₃ the root of DD-PBE0's ε∞ was 3 to 5% under the refractive index at 620 to 980 nm, and that ε∞ with the ions' part was 1 and 10% over the static permittivity. The masses and edges weren't checked.", "cell": 2, "structure_in_r²SCAN": {"cube's_side_Å": 13.1454, "positions_Å": ["In 8.544 6.890 4.335", "In 11.217 0.568 10.350", "In 2.466 7.212 9.756", "In 0.765 1.907 12.163", "In 11.954 10.513 11.460", "In 10.561 4.115 3.736", "In 8.559 3.021 10.563", "In 8.052 10.897 4.603", "In 1.055 1.327 7.963", "In 3.744 1.674 10.068", "In 9.172 10.588 1.034", "In 11.308 6.505 6.466", "In 13.031 4.490 1.424", "In 4.395 10.353 10.332", "In 11.569 5.003 11.577", "In 10.916 11.132 7.288", "In 1.763 10.487 12.907", "In 1.042 9.031 5.781", "In 5.145 3.803 4.997", "In 7.537 0.832 0.115", "In 7.850 3.678 2.024", "In 11.131 1.115 5.964", "In 11.282 3.540 8.207", "In 3.122 1.185 5.299", "In 5.273 5.679 2.323", "In 6.350 12.087 7.767", "In 5.683 8.778 4.012", "In 12.859 1.675 2.887", "In 0.575 7.297 13.056", "In 8.233 8.943 7.075", "In 12.018 12.733 0.603", "In 10.916 6.935 1.889", "In 9.224 0.602 2.583", "In 2.989 5.106 12.742", "In 8.002 1.634 5.139", "In 6.174 5.655 12.149", "In 3.992 9.118 7.157", "In 6.830 9.366 12.054", "In 0.388 3.893 5.360", "In 5.415 10.856 1.435", "In 6.154 7.660 9.250", "In 3.212 3.894 7.638", "In 5.304 1.025 2.499", "In 2.367 9.574 2.816", "In 8.246 4.522 6.802", "In 7.942 7.116 1.157", "In 2.267 13.015 1.908", "In 1.364 12.424 10.483", "Ga 8.908 1.272 8.011", "Ga 6.419 0.161 10.495", "Ga 10.736 2.620 0.161", "Ga 8.970 10.956 9.987", "Ga 12.332 7.578 9.901", "Ga 6.032 2.084 7.696", "Ga 4.231 13.097 12.660", "Ga 0.806 12.247 4.948", "Ga 5.709 6.436 6.410", "Ga 12.545 9.829 1.736", "Ga 3.768 8.060 13.100", "Ga 2.973 6.517 5.058", "Ga 9.651 8.089 11.761", "Ga 0.633 10.033 8.504", "Ga 4.755 2.739 0.063", "Ga 2.906 3.689 2.817", "Ga 9.578 6.482 9.191", "Ga 3.124 12.036 7.465", "Ga 1.155 4.184 9.975", "Ga 4.684 11.582 4.640", "Ga 10.923 11.797 3.985", "Ga 5.880 4.670 9.492", "Ga 10.897 8.982 4.647", "Ga 0.282 6.902 3.716", "O 11.195 8.722 10.823", "O 11.421 0.054 2.588", "O 11.311 1.036 12.458", "O 7.229 9.839 0.919", "O 2.177 5.345 8.962", "O 7.008 5.213 0.856", "O 4.455 2.323 6.566", "O 0.741 8.371 9.276", "O 6.313 2.342 1.041", "O 3.817 3.950 1.257", "O 10.148 10.589 5.391", "O 0.011 6.410 11.069", "O 9.276 11.367 3.010", "O 2.486 7.724 6.554", "O 4.580 11.046 8.251", "O 10.098 2.028 9.422", "O 5.055 1.466 11.753", "O 3.719 1.255 0.978", "O 11.444 3.073 1.942", "O 9.546 4.790 8.437", "O 12.435 7.836 5.100", "O 2.535 0.672 11.628", "O 3.336 11.734 0.560", "O 8.983 12.650 0.727", "O 6.248 4.119 3.301", "O 1.490 5.707 0.936", "O 6.703 7.257 2.790", "O 3.939 8.504 9.214", "O 11.866 10.228 3.464", "O 7.253 4.565 10.700", "O 4.389 12.673 6.128", "O 0.101 1.022 10.213", "O 5.215 12.090 11.301", "O 12.174 12.475 5.329", "O 12.373 1.919 7.422", "O 9.665 0.219 4.682", "O 9.852 5.299 5.345", "O 4.828 3.273 8.972", "O 4.260 9.922 5.233", "O 2.415 10.649 10.912", "O 5.155 6.216 10.317", "O 1.244 5.687 4.866", "O 12.829 7.991 2.100", "O 7.614 8.802 4.890", "O 2.568 0.043 8.848", "O 9.883 7.985 6.053", "O 11.878 6.008 0.310", "O 6.363 9.560 10.067", "O 10.458 11.850 10.713", "O 7.489 7.389 12.223", "O 0.599 0.922 1.004", "O 12.476 4.012 9.866", "O 13.132 9.269 12.806", "O 9.562 2.472 6.645", "O 1.551 10.646 4.546", "O 4.748 7.173 4.912", "O 2.291 8.686 0.824", "O 1.855 2.753 6.282", "O 2.632 7.095 11.849", "O 4.654 6.559 0.471", "O 1.880 7.906 3.922", "O 12.632 9.928 7.039", "O 3.944 2.369 3.759", "O 0.187 11.950 12.260", "O 5.921 8.136 7.223", "O 7.210 5.862 5.517", "O 7.339 0.638 6.948", "O 3.909 12.711 3.374", "O 12.961 11.246 9.567", "O 0.981 10.947 1.792", "O 5.856 12.772 0.796", "O 11.242 10.751 0.648", "O 6.172 11.047 3.617", "O 6.833 3.119 6.108", "O 4.690 4.130 11.977", "O 4.121 5.220 6.321", "O 5.431 0.675 8.958", "O 8.985 2.761 3.610", "O 12.004 2.626 4.608", "O 12.165 5.566 3.169", "O 6.464 5.455 7.937", "O 1.298 0.465 3.745", "O 2.142 10.408 7.484", "O 3.643 5.175 3.657", "O 7.776 1.159 11.274", "O 11.271 6.974 8.535", "O 4.755 9.470 12.484", "O 7.615 12.161 9.529", "O 12.550 3.398 12.786", "O 1.731 13.039 6.392", "O 7.135 0.737 3.443", "O 7.606 2.520 8.695", "O 9.506 10.133 8.431", "O 9.041 2.168 0.987", "O 12.313 4.750 6.811", "O 9.696 8.178 0.514", "O 9.239 5.579 2.455", "O 1.106 3.368 2.922", "O 8.841 9.837 11.537", "O 9.948 8.111 3.310", "O 7.375 10.830 6.556", "O 10.298 13.088 7.699", "O 9.942 6.409 10.996", "O 8.228 7.602 8.742", "O 1.850 3.685 11.613", "O 2.112 2.734 9.086", "O 4.387 9.363 2.400", "O 9.971 3.673 11.972"], "greatest_shear_stress_from_being_held_cubic_GPa": 1.4}, "network_in_r²SCAN": {"percent_of_atoms_by_their_number_of_bonds": {"In": {"4": 6, "5": 23, "6": 62, "7": 8}, "Ga": {"4": 42, "5": 42, "6": 17}, "O": {"3": 42, "4": 56, "5": 2}}, "bonds'_quartiles_Å": {"In–O": [2.11, 2.169, 2.239], "Ga–O": [1.859, 1.916, 1.965]}, "percent_of_linked_polyhedra_that_share": {"a corner": 68, "an edge": 32, "a face": 1}, "radius_of_a_cell's_widest_void_to_the_nuclei_Å": 2.4, "Bragg_strength": 0.25, "percent_of_crystal-like_atoms": 16, "mean_Bader_charges_e": {"In": 1.95, "Ga": 1.95, "O": -1.3}}, "edge_states_in_HSE06": {"highest_filled": {"atoms_that_it_is_spread_over": 11, "percent_on": {"In": 5, "Ga": 1, "O": 94}}, "lowest_empty": {"atoms_that_it_is_spread_over": 162, "percent_on": {"In": 36, "Ga": 11, "O": 53}}}, "warnings_on_these_values": ["permittivities: soft_polar_mode", "permittivities: an atom moved over 0.3 Å in their tighter relaxation"], "values": {"gap, in eV": {"r²SCAN": 1.54, "TASK": 2.51, "HSE06": 2.53, "HISS": 3.49, "DD-PBE0": 3.31, "DD-RSH-CAM": 4.02, "G₀W₀ on r²SCAN": 2.85}, "valence edge against a reference at the O atoms, in eV": {"r²SCAN": -10.52, "TASK": -11.07, "HSE06": -11.25, "HISS": -12.29, "DD-PBE0": -11.72, "DD-RSH-CAM": -12.45}, "conduction edge against a reference at the O atoms, in eV": {"r²SCAN": -8.98, "TASK": -8.56, "HSE06": -8.72, "HISS": -8.79, "DD-PBE0": -8.41, "DD-RSH-CAM": -8.43}, "electron's effective mass, in m₀": {"r²SCAN": 0.214, "TASK": 0.263, "HSE06": 0.234}, "optical permittivity ε∞": {"r²SCAN": 4.23, "DD-PBE0": 3.89}, "ions' part of the static permittivity": {"r²SCAN": 12.2}, "density, in g/cm³": {"r²SCAN": 6.52}, "mean In–O bond, in Å": {"r²SCAN": 2.195}, "mean Ga–O bond, in Å": {"r²SCAN": 1.931}, "mean number of bonds of In": {"r²SCAN": 5.73}, "mean number of bonds of Ga": {"r²SCAN": 4.75}, "mean number of bonds of O": {"r²SCAN": 3.6}}, "ageing_in_r²SCAN": {"trials": 396, "of_which_lowered_the_cell": 0, "lower_forms_taken": 0, "each_cell's_fall_in_energy_eV": [0.0], "like_trials_afterwards_at_random_sites": 24, "falls_of_over_0.04_eV_in_those": []}, "note_on_the_runs": "A run of the ageing, or of its test, holds dozens to hundreds of relaxations, of which only the longest gives the steps and atoms below. A figure in a warning there is one run's.", "run_times": ["anneals by molecular dynamics, and relaxations with a learned potential, and not DFT, 7 runs (180 atoms): 178 to 1,066 s each on one shared H100.", "r²SCAN relaxation of the atoms and the volume, in our DFT code (180 atoms): 36 s on 16 vCPUs (AMD EPYC).", "r²SCAN relaxations that age the cell, in our DFT code, 2 runs (179 to 181 atoms): 212 to 1,213 s each on one H200.", "permittivities by perturbation theory, in r²SCAN and then DD-PBE0, in our DFT code (180 atoms): 205 s on one H200.", "single points in r²SCAN, TASK, HSE06, HISS, DD-PBE0, DD-RSH-CAM, with the search for lower states, in our DFT code (180 atoms): 213 s on one H200.", "G₀W₀ on r²SCAN, in our DFT code (180 atoms): 50 s on one H200.", "effective masses by perturbation theory, in r²SCAN, TASK and HSE06, in our DFT code (180 atoms): 28 s on one H200.", "r²SCAN relaxations that test the cell's ageing, in our DFT code (179 atoms): 109 s on one H200."]}